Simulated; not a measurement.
{"formula": "Ca6HfS8", "space_group": "Fm-3m", "property": "Seebeck coefficient against doping and temperature", "of": {"carriers": "electrons"}, "method": {"name": "Boltzmann equation at a constant relaxation time, on r²SCAN's bands with spin–orbit coupling", "program": "The DFT code and BoltzTraP2 26.3.1", "known_error": "In our only tests with gaps over 1 eV in r²SCAN, on three oxides and TiCoSb, whose gaps reach 2.2 eV, it fell short of all 14 measured coefficients, typically by a third."}, "notes": ["BoltzTraP2 interpolated the bands from 34 k-points that symmetry leaves distinct, and misses further points near the edges by about 1 meV.", "Each mass is that of one parabolic band with as many electrons and the same conductivity or Seebeck coefficient.", "While one sign of carrier conducts, the coefficient depends on how the relaxation time changes with energy, and not on its length. The second set of values has scattering in proportion to the density of states, which in doped crystals missed measurements by more, nearly always falling short, and sometimes had the wrong sign.", "Doping only moves the Fermi level in the static crystal's bands, which is crude at 10²¹ per cm³. Phonon drag and polarons are left out, and whether the crystal can be so doped or so heated isn't calculated.", "The remaining notes are on the crystal's structure and ground state.", "The gap in r²SCAN is typically 20 to 30% too narrow, by our tests."], "values": {"net_doping_per_cm3": [1e+18, 1e+19, 1e+20, 1e+21], "seebeck_coefficient_microvolt_per_K": {"300 K": [-518, -323, -151, -47], "600 K": [-626, -429, -239, -89], "900 K": [-684, -486, -292, -120]}, "seebeck_coefficient_with_scattering_by_density_of_states_microvolt_per_K": {"300 K": [-450, -257, -96, -21], "600 K": [-554, -357, -173, -44], "900 K": [-614, -416, -224, -66]}, "conductivity_over_relaxation_time_1e18_per_ohm_m_s": {"300 K": [0.04, 0.4, 3.8, 34], "600 K": [0.037, 0.37, 3.7, 33], "900 K": [0.035, 0.35, 3.4, 30]}, "fermi_level_above_the_conduction_band_bottom_eV": {"300 K": [-0.09, -0.03, 0.05, 0.24], "600 K": [-0.24, -0.12, 0.01, 0.23], "900 K": [-0.41, -0.24, -0.05, 0.21]}, "conductivity_mass_in_electron_masses": {"300 K": [0.71, 0.71, 0.74, 0.83], "600 K": [0.76, 0.76, 0.77, 0.86], "900 K": [0.81, 0.82, 0.83, 0.93]}, "seebeck_mass_in_electron_masses": {"300 K": [1.2, 1.2, 1.3, 1.6], "600 K": [1.4, 1.4, 1.4, 1.6], "900 K": [1.5, 1.5, 1.5, 1.5]}, "highest_power_factor_over_relaxation_time_1e10_W_per_m_K2_s": {"300 K": 9.6, "600 K": 28, "900 K": 46}, "doping_at_that_power_factor_per_cm3": {"300 K": 3e+20, "600 K": 5e+20, "900 K": 6e+20}, "seebeck_coefficient_at_that_power_factor_microvolt_per_K": {"300 K": -94, "600 K": -130, "900 K": -154}, "with_a_coefficient_of_at_least_100_microvolt_per_K": {"highest_power_factor_over_relaxation_time_1e10_W_per_m_K2_s": {"300 K": 9.6}, "doping_at_that_power_factor_per_cm3": {"300 K": 3e+20}, "seebeck_coefficient_at_that_power_factor_microvolt_per_K": {"300 K": -102}}, "gap_of_these_bands_eV": 2.61}, "structure": {"cell": {"a": 11.3}, "sites": [["Ca", "24d", 0, 0.25, 0.25], ["Hf", "4a", 0, 0, 0], ["S", "8c", 0.25, 0.25, 0.25], ["S", "24e", 0.2283, 0, 0]], "relaxed_in": "r²SCAN", "starting_structure": "a calculated one, made by putting other elements into a structure from the Materials Project or the Crystallography Open Database and relaxing it with the learned potential PET-OMat"}, "ground_state": {"method": "r²SCAN", "program": "dft", "energy_above_hull_meV_per_atom": 0, "magnetic_order": "none"}, "notes_on_the_results": {"notes": ["The bands have a gap of 2.61 eV, against a gap of 2.68 eV without spin–orbit coupling.", "Within 0.3 eV of their bottom, the conduction bands have minima at Γ (one valley, shared by 2 bands) and at Γ (one valley, 0.09 eV higher).", "The highest power factor is sought among the dopings of 10¹⁷ to 10²¹ per cm³ that give the coefficient the carriers' own sign, and leave the Fermi level within 0.5 eV of the gap. At 300 K its coefficient is under 100 μV/K in size, so the carriers' own conduction of heat would leave a poor thermoelectric."]}, "run_times": {"this_property": ["r²SCAN+SOC single point with band energies, 3 runs (15 atoms, 3×3×3 k-mesh): from 11 s (bands at 10 k-points) to 33 s (bands at 42 k-points) on 16 vCPUs (AMD EPYC), summing to 55 s.", "BoltzTraP2, band interpolation and Boltzmann transport (15 atoms, 16 bands, 34 irreducible k-points): 5 s on 4 vCPUs (Intel Xeon).", "BoltzTraP2, band interpolation and search for valleys (15 atoms, 16 bands, 34 irreducible k-points): 2 s on 4 vCPUs (Intel Xeon).", "Together these used 15 vCPU-minutes."]}}